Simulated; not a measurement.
{"formula": "K2Ni3PdF12", "space_group": "R-3m", "property": "magnetic ground state among collinear orders", "method": {"name": "r²SCAN+U (U = 2.4 eV on Ni)", "program": "dft", "known_error": "On oxides and halides with a U in our tests, it told rightly whether a magnet has a net moment or is an antiferromagnet in 158 of 184, missed measured ordered moments by 0.3 μB on average, and gave an order to 10 of 11 that really have none. Its competing phases and elements may have used any of our builds. Put on one zero, their energies agreed within 0.13 meV per atom in nine of ten, but about one magnetic run in fifty ended in another state."}, "notes": ["The moments are spins alone, and a site's is that within a sphere whose radius is about 0.4 of its atom's shortest bond.", "A label such as F2 counts that element's sites, in the structure's order.", "In our tests on five chlorides and bromides, the gap in r²SCAN with a U was up to 1.5 eV too narrow. We have tested no fluoride, whose gap may be several eV too narrow."], "caution": "Some of these results are doubtful; see the notes after them.", "structure": {"cell": {"a": 7.158, "c": 18.211}, "sites": [["K", "6c", 0, 0, 0.4032], ["Ni", "9d", 0.5, 0, 0.5], ["Pd", "3a", 0, 0, 0], ["F", "18h", 0.1305, 0.8695, 0.9429], ["F", "18h", 0.1357, 0.8643, 0.1923]], "relaxed_in": "r²SCAN+U (U = 2.4 eV on Ni)", "starting_structure": "a calculated one from the Alexandria database"}, "values": {"magnetic_order": "ferrimagnetic", "kind_of_order_is_decided_in_this_method": false, "net_moment_μB_per_formula_unit": 2.0, "magnetisation_T": 0.087, "site_moments_μB": {"Ni": [1.72, -1.72], "F2": [0.06, 0.0]}, "list_of_orders": [{"order": "the ground state's order (spins opposed in 2/3 of the Ni–Ni pairs at 3.58 Å, 2/3 at 6.20 Å and 2/3 at 6.41 Å)", "energy_meV_per_magnetic_atom": -5.9}, {"order": "spins opposed in 2/3 of the Ni–Ni pairs at 3.58 Å, 2/3 at 6.20 Å and 1/3 at 6.41 Å", "energy_meV_per_magnetic_atom": -5.7}, {"order": "spins opposed in 2/3 of the Ni–Ni pairs at 3.58 Å, 1/3 at 6.20 Å and 2/3 at 6.41 Å", "energy_meV_per_magnetic_atom": -5.5}, {"order": "spins opposed in 2/3 of the Ni–Ni pairs at 3.58 Å, 1/3 at 6.20 Å and 1/3 at 6.41 Å", "energy_meV_per_magnetic_atom": -5.4}, {"order": "parallel spins", "energy_meV_per_magnetic_atom": 0}]}, "ground_state": {"method": "r²SCAN+U", "program": "dft", "energy_above_hull_meV_per_atom": 75}, "notes_on_the_results": {"notes": ["By their coarse meshes of k-points, the list's energies can be several meV off.", "The magnetic order is undecided, since the lowest states are too close to rank with confidence. One of them has opposed spins and no net moment, and the values are for another. Spins are opposed in 2/3 of the Ni–Ni pairs at 3.58 Å.", "This is the lowest state found from eight collinear starts. The list's distances and energies, per Ni, are from rougher runs with fewer k-points, on the structure relaxed from parallel spins. With the full k-points, and relaxed only where that promised a gain, this state lies 5.9 meV per Ni below parallel spins. Relaxing this order promised next to no gain, so its structure is the one to which the parallel start relaxed. The list leaves out further states, from −2.9 up."]}}